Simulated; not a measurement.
{"formula": "VCrMnAl", "space_group": "F-43m", "property": "relaxed structure and formation energy", "method": {"name": "r²SCAN", "program": "dft", "known_error": "On magnetic metals in our tests, it missed measured formation enthalpies by 0.08 eV per atom and volumes by 2% on average. Its competing phases and elements may have used one too. Put on one zero, their energies agreed within 0.13 meV per atom in nine of ten, but about one magnetic run in fifty ended in another state."}, "notes": ["A learned potential took the relaxation's first steps, and DFT finished it. No distortion of lower symmetry was looked for, except any that an order of spins or orbitals brings, so the crystal may be unstable against one.", "The hull is built from a list of measured and predicted phases of these elements, in the same method. Most of those were relaxed by a learned potential and then loosely by DFT, which in a few left the potential's cell as it was.", "In our tests the cohesive energies of 22 transition metals missed by 0.4 eV per atom on average, and a compound carries its elements' errors in proportion.", "The states at the Fermi level are averaged over about 0.1 eV.", "Our list of phases has no other structure of this formula, so none was compared.", "r²SCAN puts the magnetic metals Cr, Fe and Co too low in energy beside many of their compounds, so one that has been made can seem unstable, most of all where that element is among its competing phases. In our tests, the formation energies of CoSb, Co₂P, Zr₂Co, HfCo₂, FeGe, FeSi and Cr₃Si lay about 0.1 to 0.2 eV per atom above measured ones, but those of Pt's alloys with Cr or Fe (CrPt₃, FePt, FePt₃ and Fe₃Pt) lay about as far below.", "r²SCAN can give a metal moments that are too large, or that the real one lacks, and can choose the wrong order."], "structure": {"cell": {"a": 5.94}, "sites": [["V", "4a", 0, 0, 0], ["Cr", "4c", 0.25, 0.25, 0.25], ["Mn", "4d", 0.75, 0.75, 0.75], ["Al", "4b", 0.5, 0.5, 0.5]], "relaxed_in": "r²SCAN", "before_relaxation": {"source": "a calculated one from the Open Quantum Materials Database", "space_group": "F-43m", "cell": {"a": 5.884}, "sites": [["V", "4a", 0, 0, 0], ["Cr", "4c", 0.25, 0.25, 0.25], ["Mn", "4d", 0.75, 0.75, 0.75], ["Al", "4b", 0.5, 0.5, 0.5]]}}, "values": {"formation_energy_eV_per_atom": -0.278, "energy_above_hull_meV_per_atom": 0, "cohesive_energy_eV_per_atom": 4.02, "band_gap_eV": 0.0, "states_at_fermi_level_per_eV_per_atom": 0.1, "unenhanced_sommerfeld_coefficient_mJ_per_K2_per_mol_of_atoms": 0.25, "density_g_per_cm3": 5.86, "volume_Å3_per_atom": 13.1, "magnetic_order": "ferrimagnetic", "kind_of_order_is_decided_in_this_method": true, "net_moment_μB_per_formula_unit": 3.01, "dimensions_of_bonding": 3, "is_polar": false, "nearest_neighbours_Å": {"Cr–Al": 2.57, "Mn–Al": 2.57, "V–Cr": 2.57}, "neighbours": {"V": "4 Cr at 2.57 Å, 4 Mn at 2.57 Å and 6 Al at 2.97 Å", "Cr": "4 V at 2.57 Å, 4 Al at 2.57 Å and 6 Mn at 2.97 Å", "Mn": "4 Al at 2.57 Å, 4 V at 2.57 Å and 6 Cr at 2.97 Å", "Al": "4 Cr at 2.57 Å, 4 Mn at 2.57 Å and 6 V at 2.97 Å"}, "lowest_mixture_of_other_formulas": [{"formula": "Mn2VAl", "space_group": "Fm-3m", "share_of_atoms": 0.5, "formation_energy_eV_per_atom": -0.359, "structure_is_from": "the Materials Project"}, {"formula": "Cr4Al", "space_group": "I4/m", "share_of_atoms": 0.278, "formation_energy_eV_per_atom": -0.113, "structure_is_from": "Alexandria"}, {"formula": "V3Al", "space_group": "Fm-3m", "share_of_atoms": 0.167, "formation_energy_eV_per_atom": -0.278, "structure_is_from": "our own calculations"}, {"formula": "CrAl", "space_group": "Pm-3m", "share_of_atoms": 0.056, "formation_energy_eV_per_atom": -0.232, "structure_is_by_analogy": true}], "energy_above_that_mixture_meV_per_atom": -8}, "notes_on_the_results": {"notes": ["The formation energy is relative to bcc V, antiferromagnetic bcc Cr, antiferromagnetic δ-Mn (lower in r²SCAN than its usual form) and fcc Al.", "The relaxed crystal is itself among the listed phases, one from our own calculations.", "It has no gap, as the valence and conduction bands overlap, by at least 0.26 eV."]}, "run_times": {"relaxation_and_ground_state": ["The learned potential PET-OMat, first guess at the structure, which DFT may not use (4 atoms): 10 s on 4 vCPUs (AMD EPYC).", "r²SCAN single point, 8 runs (spin-polarised): from 8 s (4 atoms, 6×6×6 k-mesh) to 70 s (8 atoms, 512 k-points, light settings) on 4 vCPUs (AMD EPYC), summing to 5.4 min.", "r²SCAN relaxation (4 atoms, 9×9×9 k-mesh, spin-polarised, 6 steps): 11 s on 4 vCPUs (AMD EPYC).", "r²SCAN relaxation, 2 runs (spin-polarised): 10 s (4 atoms, 16×16×16 k-mesh, 4 steps) and 20 s (8 atoms, 392 k-points, 8 steps) on 16 vCPUs (AMD EPYC).", "r²SCAN single point, 10 runs: from 6 s (4 atoms, 1,024 k-points, light settings) to 33 s (8 atoms, 864 k-points, spin-polarised) on 4 vCPUs (AMD EPYC), summing to 2.5 min.", "r²SCAN single point with band energies, 4 runs (4 atoms, 16×16×16 k-mesh, spin-polarised): from 16 s (bands at 11 k-points) to 24 s (bands at 145 k-points) on 4 vCPUs, summing to 74 s.", "r²SCAN single point with band energies (4 atoms, 16×16×16 k-mesh, bands at 414 k-points, spin-polarised): 10 s on 16 vCPUs (AMD EPYC).", "Together these used 49 vCPU-minutes."]}}